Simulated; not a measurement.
{"formula": "Ge3TeSe2", "space_group": "P3m1", "property": "point defect", "of": {"defect": "Ga on Ge's site", "site": ["Ge", "1c", "2/3", "1/3", 0.6801]}, "method": {"name": "r²SCAN+rVV10 supercell at one k-point, searched from several starting structures in PBEsol, corrected for its size, and set against HSE06's band edges", "program": "VASP 6.6.1, with our DFT code for the band edges and the permittivity, and pydefect 0.10.1 for the correction"}, "notes": ["Only the nearest neighbours are listed, so longer bonds may be left out.", "The remaining notes are on the crystal's structure and ground state.", "Without spin–orbit coupling, a narrow gap in r²SCAN+rVV10 of a compound of Sb, Te, Hg or Tl can be too wide as well as too narrow.", "With spin–orbit coupling a gap in r²SCAN+rVV10 is usually too narrow, so it needn't be nearer the real one than the gap without."], "caution": "Some of these results are doubtful; see the notes after them.", "values": {"host_band_gap_eV": 0.69, "stable_charges": [0, -1], "transition_levels": [{"charges": "0/-1", "above_valence_band_eV": 0.0, "below_conduction_band_eV": 0.69, "kind": "shallow acceptor"}], "formation_energy_with_fermi_level_at_valence_band_top_eV": {"0": 0.85, "-1": 0.85}, "formation_energy_with_fermi_level_in_mid_gap_eV": 0.51, "growth_for_these_energies": {"favours_the_defect": "most", "chemical_potentials_from_elements_at_0_K_eV": {"Ga": -1.01, "Ge": 0.0}, "in_equilibrium_with": ["the phases into which the crystal would decompose, in its place", "elemental Ge", "solid GeSe from Alexandria", "solid Ga₂Se₃ from the Materials Project"]}}, "structure": {"cell": {"a": 4.007, "c": 10.456}, "sites": [["Ge", "1a", 0, 0, 0], ["Ge", "1b", "1/3", "2/3", 0.323], ["Ge", "1c", "2/3", "1/3", 0.6801], ["Te", "1a", 0, 0, 0.4702], ["Se", "1b", "1/3", "2/3", 0.8038], ["Se", "1c", "2/3", "1/3", 0.1246]], "relaxed_in": "r²SCAN+rVV10", "starting_structure": "a calculated one from the Open Quantum Materials Database"}, "ground_state": {"method": "r²SCAN+rVV10", "program": "our DFT code", "energy_above_hull_meV_per_atom": 55, "magnetic_order": "none"}, "notes_on_the_results": {"notes": ["Charges from +1 to −1 were calculated, in a supercell of 54 atoms whose images lie 12.0 Å apart. There, at one mean-value k-point, away from Γ, VASP relaxed ten defect structures with PBEsol, and then, with r²SCAN+rVV10, the best at each charge that the defect held. A relaxation stops, often at its first step in the second functional, once it is predicted to gain under 4 meV more in the first or 8 meV in the second, and that gain is counted. One that runs out of steps may have up to 50 meV left. The size correction (after Kumagai and Oba) uses a static permittivity of 35 to 99 by axis. Of three sites it is on the one that is lowest at a charge of −1, by 0.11 and 0.20 eV in PBEsol. Its other charges were started only there, and on another site its levels may differ.", "Aligned by the mean electrostatic potential, HSE06's valence-band top lies 0.06 eV below r²SCAN+rVV10's, and its conduction-band bottom 0.09 eV above r²SCAN+rVV10's, whose gap is 0.54 eV with the supercell's settings. These values leave out spin–orbit coupling, which narrows the ground state's gap by 0.12 eV. Unless it is said below, a deep level stays put while those edges move, so its depth changes by that edge's shift.", "The level (0/−1) is shallow: no deeper state of its hole was found by a search that began in PBEsol, and a hydrogen-like model with a calculated band mass of 0.31 free-electron masses binds it by under 0.01 eV.", "At a charge of −1, it has 3 Se at 2.67 to 2.73 Å and 3 Te at 3.16 Å, where Ge had 3 Se at 2.65 Å and 3 Te at 3.19 Å.", "These energies put the crystal 55 meV per atom above its competing phases of other formulas, so it is taken as level with them, which narrows the chemical potentials' range or fixes them.", "No growth is in equilibrium with so unstable a crystal. Its own atoms' chemical potentials are on average 0.06 eV higher than those that are used, and one element's may be many times that, which would shift the formation energies, but not the levels."], "on_the_method": {"known_error": "Twenty donors' levels were 0.15 eV from measured ones on average, but the seven deeper than 0.1 eV were 0.4 off and the worst 1.4; formation energies were 0.5 eV off for Schottky and Frenkel pairs, nearly all in halides, and a like calculation of neutral oxygen vacancies was 0.8 eV off."}}, "run_times": {"this_property": ["Our DFT code, r²SCAN single point, 2 runs (6 atoms): 5 s (72 k-points) and 8 s (243 k-points) on 4 vCPUs.", "Our DFT code, r²SCAN single point with band energies (6 atoms, 192 k-points, bands at 124 k-points): 11 s on 16 vCPUs (Intel Xeon).", "Our DFT code, r²SCAN single point with band energies, 2 runs (6 atoms, 192 k-points): 6 s (bands at 15 k-points) and 14 s (bands at 39 k-points) on 4 vCPUs.", "Our DFT code, HSE06 single point with band energies, 2 runs (6 atoms, 144 k-points): 58 s (bands at 1 k-point) and 1.9 min (bands at 5 k-points) on 16 vCPUs.", "Our DFT code, r²SCAN single point with band energies (6 atoms, 144 k-points, bands at 4 k-points): 9 s on 4 vCPUs (Intel Xeon Platinum 8488C).", "Our DFT code, r²SCAN DFPT Γ-point phonons, permittivity and Born charges with their ground state (6 atoms, 243 k-points, 1,125-point k-mesh for the density and further k-points of its own for the field's response): 12 min on 4 vCPUs (Intel Xeon Platinum 8488C).", "pydefect, finite-size charge corrections, 9 runs: 2 to 3 s each on 4 vCPUs (AMD EPYC), summing to 26 s.", "Its runs, timed or not, include those on the perfect crystal, and any on an element, but not those behind its hull of competing phases."]}}